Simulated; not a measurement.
{"formula": "ZrVS4", "space_group": "C2/m", "property": "band gap", "method": {"name": "HSE06, without phonons or spin–orbit coupling", "program": "dft", "known_error": "In our tests on 44 magnetic insulators of 3d metals, HSE06 missed the measured gap, mostly an edge of absorption, by 0.7 eV on average, and was usually too wide."}, "notes": ["The least direct gap is taken within one spin.", "HSE06 can open a false gap in a magnetic chalcogenide, pnictide or intermetallic compound of V, Cr, Fe, Co or Ni that is really a metal, or make a real gap far too wide: in one of our tests three times the measured one.", "Coordinates of k are in the reciprocal axes of the conventional cell.", "The remaining notes are on the crystal's structure and ground state.", "Without a U, r²SCAN+rVV10 can turn an insulating sulfide or selenide with moments into a metal, as r²SCAN did GaV₄S₈ in our tests, though most such metals had no gap in HSE06 either.", "r²SCAN+rVV10 can give a metal moments that are too large, or that the real one lacks, and can choose the wrong order."], "caution": "The crystal's structure or ground state is in some doubt; see the notes after the results.", "values": {"band_gap_eV": 0.25, "gap_type": "indirect", "valence_top_at": "Γ", "conduction_bottom_at": "zone-boundary point k = (0.5, 0.5, −0.5)", "least_direct_gap_eV": 0.67, "least_direct_gap_at": "Γ"}, "structure": {"cell": {"a": 13.009, "b": 3.499, "c": 6.026, "beta": 117.16}, "sites": [["Zr", "2a", 0, 0, 0], ["V", "2d", 0, 0.5, 0.5], ["S", "4i", 0.1207, 0, 0.7672], ["S", "4i", 0.3736, 0, 0.6928]], "relaxed_in": "r²SCAN+rVV10", "starting_structure": "a guess, made by putting other elements into a known structure and scaling its cell"}, "ground_state": {"method": "r²SCAN+rVV10", "program": "dft", "energy_above_hull_meV_per_atom": 114, "band_gap_eV": 0.0, "magnetic_order": "ferromagnetic", "kind_of_order_is_decided_in_this_method": false}, "notes_on_the_results": {"notes": ["Both edges belong to the majority spin.", "The remaining notes are on the crystal's structure and ground state.", "The magnetic order is undecided, since the lowest states are too close to rank with confidence."]}, "run_times": {"this_property": ["HSE06 single point with band energies, 3 runs (6 atoms, 135 k-points, spin-polarised): from 41 s (bands at 5 k-points) to 65 s (bands at 12 k-points) on 16 vCPUs (AMD EPYC), summing to 2.6 min.", "PBEsol+U single point, 4 runs (6 atoms, 36 k-points, spin-polarised): 6 to 9 s each on 4 vCPUs (AMD EPYC), summing to 30 s.", "PBEsol+U search for the lowest filling of the orbitals (6 atoms, 36 k-points, spin-polarised, light settings): 26 s on 4 vCPUs (AMD EPYC).", "Together these used 46 vCPU-minutes."]}}